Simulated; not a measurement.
{"material": "amorphous SiO₂/largely crystalline HfO₂ with an oxide layer of 50% Li and 50% Lu", "family": "dipole layers between amorphous silica and largely crystalline hafnia", "design": {"dopant": "Li", "codopant": "Lu", "share": 50}, "added_cations_1e14_per_cm2": {"Li": 3.63, "Lu": 3.63}, "method": "Learned potentials made this structure. NEP89 quenched the two films, and PET-MAD relaxed them, and then, with every mass set to 25 u, melted the middle of the stack at 5000 K, held it at 3200 K for 4.5 ps, cooled it to 1400 K in 9 ps and then to 100 K, and relaxed it. r²SCAN at 500 eV (PAW, Γ point, dipole correction) then relaxed it for up to 12 steps, towards 0.12 eV/Å. Atoms tagged 0 stayed where the potentials put them, and those tagged 2 moved as one body. The undoped stacks' and crystalline oxides' values were calculated beforehand in the DFT code, with the same PAW files. A threshold shift is the vacuum step of a blank, which is the same stack with a layer of HfO₂, less this stack's.", "check_against_measurements": "This method missed its check: for six elements, differences between mean shifts were 0.32 V off, where 0.25 was allowed and predicting no change gives 0.44. That supports a large change's direction, and not its size. The other quantities are unchecked. No measured shift was compared for Li. No measured shift was compared for Lu.", "limits": "There is no silicon channel, gate metal or fixed charge, and the layer was put at the interface by hand. The potentials have no explicit long-range electrostatics. PET-MAD's energies favour large dipoles more than r²SCAN's do, so it probably exaggerates differences between layers. The slab's free faces can set its gap. The melt's height is fixed by an assumed volume for each oxide, which the added thickness mostly repeats.", "note": "This is one small glass. Its step scatters from glass to glass by 0.6 to 1.2 V, depending on the layer, so only the mean of many is a prediction. A state's shares are as the DFT code divides it among the atoms, and another division would give other shares.", "zero_of_the_shifts": "The blank only adds HfO₂ to HfO₂, which should shift nothing, yet its vacuum step lies 0.26 ± 0.05 V from that of the stack with no layer, for an unknown cause. So the zero of these shifts is unsure by about that much, and those from the blank were mostly more negative than the measured ones.", "threshold_shift_of_all_cells_V": {"mean": -0.632, "standard_error": 0.084, "cells": 128, "mean_from_the_stack_with_no_layer": -0.367}, "r2SCAN": {"vacuum_step_hafnia_less_silica_eV": -1.321, "slab_gap_eV": 4.081, "highest_filled_state_shares": {"O": 0.9, "Si": 0.01, "Hf": 0.02, "Li": 0.0, "Lu": 0.07}, "lowest_empty_state_shares": {"O": 0.39, "Si": 0.0, "Hf": 0.6, "Li": 0.0, "Lu": 0.0}, "threshold_shift_V": -0.14, "largest_force_left_eV_per_angstrom": 0.083, "dopants": {"Li": {"effective_coordination_number": 2.88, "oxygen_bond_angstrom": 1.926, "share_of_its_oxygens_on_Si": 0.73, "share_of_its_oxygens_on_Hf": 0.55}, "Lu": {"effective_coordination_number": 5.23, "oxygen_bond_angstrom": 2.193, "share_of_its_oxygens_on_Si": 0.35, "share_of_its_oxygens_on_Hf": 0.65}}, "Si_O_Si_bridges": 40, "oxygens_on_one_Si": 16, "O_O_bonds": 0}, "structure_from_the_learned_potentials": {"cell_angstrom": [10.5, 10.5, 28.0], "elements": "O Si O O O O O O O O O O O Si Si Si O O Si Si O O O O Si Si O Si Si O Si O Si O O O O Si O Si Si O O O Si O O O O O Si O O O O O O O Si O Si O Si O O Si Si Si Si O O O Hf O O Hf Hf O O O O O O O O O O O O Hf O O O Hf O Hf O O O O O O Hf O Hf O O Hf Hf Hf O O Hf O O O Hf Hf O O O O Hf O Hf Hf O Hf O Hf O Hf O O Hf Hf O O O Hf O O O Hf Li Li O Lu O Lu Li Li Lu Lu O O O O O O", "tags": "0110011100010000110011011111000110010011100000101001011000011110001100111112112222211121222111121121222111221121222211221121212211222112221112121111111111111111", "positions_angstrom": [[9.02, 7.674, 5.949], [8.283, 8.283, 12.137], [3.005, 7.59, 10.603], [6.569, 7.898, 8.558], [5.704, 0.952, 7.6], [3.272, 9.774, 12.34], [5.658, 5.052, 12.75], [2.727, 1.684, 9.633], [7.184, 9.766, 6.011], [5.627, 4.313, 5.382], [6.888, 3.154, 7.267], [10.45, 5.084, 12.493], [9.786, 10.264, 5.908], [10.114, 6.482, 6.287], [3.222, 9.884, 6.229], [6.782, 3.162, 5.639], [9.583, 7.595, 12.982], [1.871, 7.682, 12.96], [4.653, 4.762, 6.648], [9.652, 3.538, 5.923], [5.671, 6.155, 10.308], [0.404, 6.925, 10.397], [3.261, 10.345, 7.781], [5.86, 2.417, 9.661], [5.728, 6.428, 11.941], [1.929, 6.731, 9.799], [1.976, 10.049, 10.222], [0.533, 8.089, 13.75], [9.175, 4.836, 8.545], [6.327, 1.685, 5.148], [5.993, 0.391, 6.076], [7.019, 10.379, 9.711], [3.088, 0.494, 11.125], [0.166, 2.249, 5.782], [3.303, 5.57, 6.224], [0.394, 7.012, 15.004], [5.41, 5.811, 7.614], [2.508, 6.942, 6.641], [4.601, 0.223, 10.52], [7.605, 2.866, 14.77], [7.664, 8.975, 9.23], [2.224, 7.022, 8.233], [3.272, 8.268, 6.148], [9.987, 6.098, 7.879], [8.67, 9.215, 6.439], [1.891, 0.118, 5.607], [8.458, 8.385, 10.523], [4.352, 3.371, 7.485], [1.854, 3.296, 17.344], [10.084, 5.055, 5.476], [0.534, 0.724, 6.311], [9.807, 4.474, 9.997], [1.067, 7.062, 5.929], [2.9, 1.797, 12.148], [6.102, 2.714, 14.166], [8.748, 9.251, 8.061], [8.274, 3.358, 5.067], [9.363, 3.619, 7.506], [5.638, 2.512, 8.073], [8.166, 1.343, 14.656], [6.024, 0.935, 10.434], [4.569, 7.442, 12.54], [0.281, 5.372, 10.966], [4.597, 10.316, 5.508], [0.81, 0.624, 7.94], [6.348, 6.304, 8.814], [0.536, 2.578, 18.055], [3.178, 8.18, 12.109], [2.168, 0.381, 8.83], [7.698, 5.417, 8.809], [7.134, 7.161, 12.301], [1.877, 5.105, 10.352], [2.67, 2.463, 14.074], [0.109, 6.075, 18.822], [7.296, 3.581, 19.135], [2.021, 0.736, 22.5], [2.003, 9.969, 18.815], [9.616, 5.531, 16.518], [3.77, 7.134, 22.932], [3.77, 9.941, 22.873], [7.269, 9.943, 22.88], [7.272, 1.885, 22.931], [3.771, 4.692, 22.878], [0.913, 3.002, 14.453], [8.823, 0.476, 17.208], [3.931, 6.085, 18.93], [9.011, 4.739, 20.924], [3.376, 1.457, 15.625], [9.02, 7.46, 21.116], [9.02, 0.738, 22.503], [5.519, 9.987, 20.919], [7.33, 0.702, 19.245], [9.043, 8.348, 17.046], [5.493, 10.214, 18.805], [0.202, 8.893, 19.237], [2.021, 5.986, 22.505], [2.062, 6.035, 17.099], [5.439, 8.903, 17.334], [9.01, 9.987, 20.918], [3.416, 4.19, 14.583], [7.269, 4.694, 22.886], [5.52, 4.738, 20.923], [5.522, 0.737, 22.504], [8.569, 3.891, 13.969], [5.552, 4.912, 18.741], [3.719, 8.839, 19.288], [3.771, 1.882, 22.93], [0.272, 3.323, 21.404], [9.256, 5.734, 14.458], [2.185, 4.909, 18.81], [2.018, 4.734, 20.922], [7.229, 5.998, 18.11], [3.773, 8.572, 21.402], [2.022, 2.208, 21.113], [5.521, 7.459, 21.119], [2.018, 9.983, 20.917], [0.36, 7.25, 17.176], [8.97, 4.935, 18.399], [0.269, 9.942, 22.87], [0.272, 7.134, 22.93], [1.863, 8.714, 17.22], [0.34, 9.556, 14.299], [0.271, 8.571, 21.4], [0.781, 1.029, 18.32], [7.271, 3.328, 21.407], [8.83, 9.717, 18.798], [7.272, 7.136, 22.933], [3.772, 3.323, 21.404], [0.505, 3.569, 19.356], [7.611, 2.018, 17.745], [0.273, 1.883, 22.929], [9.02, 5.988, 22.508], [5.523, 2.21, 21.118], [7.217, 8.689, 19.247], [6.89, 7.685, 16.485], [5.522, 5.987, 22.508], [9.021, 2.211, 21.116], [0.27, 4.692, 22.876], [7.545, 6.414, 14.987], [3.911, 2.28, 17.315], [3.752, 3.537, 19.246], [2.021, 7.457, 21.115], [4.949, 4.019, 17.063], [7.27, 8.577, 21.404], [2.675, 3.308, 10.389], [6.1, 3.247, 12.313], [3.613, 0.761, 18.632], [5.361, 4.845, 14.936], [6.492, 1.389, 11.893], [9.054, 10.011, 15.318], [1.805, 4.574, 15.626], [10.185, 3.286, 13.165], [6.491, 0.34, 13.725], [3.722, 7.563, 17.41], [9.535, 3.004, 17.578], [5.738, 1.322, 17.366], [8.012, 9.685, 12.842], [5.168, 6.648, 16.124], [7.386, 3.447, 16.252], [7.058, 9.264, 15.26]]}, "structure_after_r2SCAN": {"cell_angstrom": [10.5, 10.5, 28.0], "elements": "O Si O O O O O O O O O O O Si Si Si O O Si Si O O O O Si Si O Si Si O Si O Si O O O O Si O Si Si O O O Si O O O O O Si O O O O O O O Si O Si O Si O O Si Si Si Si O O O Hf O O Hf Hf O O O O O O O O O O O O Hf O O O Hf O Hf O O O O O O Hf O Hf O O Hf Hf Hf O O Hf O O O Hf Hf O O O O Hf O Hf Hf O Hf O Hf O Hf O O Hf Hf O O O Hf O O O Hf Li Li O Lu O Lu Li Li Lu Lu O O O O O O", "tags": "0110011100010000110011011111000110010011100000101001011000011110001100111112112222211121222111121121222111221121222211221121212211222112221112121111111111111111", "positions_angstrom": [[9.02, 7.674, 5.949], [8.338, 8.164, 12.077], [3.141, 7.526, 10.543], [6.569, 7.898, 8.558], [5.704, 0.952, 7.6], [3.421, 9.651, 12.281], [5.711, 4.878, 12.618], [2.755, 1.676, 9.561], [7.184, 9.766, 6.011], [5.627, 4.313, 5.382], [6.888, 3.154, 7.267], [10.571, 4.946, 12.427], [9.786, 10.264, 5.908], [10.114, 6.482, 6.287], [3.222, 9.884, 6.229], [6.782, 3.162, 5.639], [9.668, 7.488, 12.848], [2.029, 7.488, 12.876], [4.653, 4.762, 6.648], [9.652, 3.538, 5.923], [5.651, 6.107, 10.272], [0.501, 6.883, 10.417], [3.261, 10.345, 7.781], [5.87, 2.354, 9.677], [5.814, 6.291, 11.892], [2.011, 6.69, 9.788], [1.978, 10.012, 10.205], [0.65, 7.872, 13.611], [9.175, 4.836, 8.545], [6.327, 1.685, 5.148], [5.993, 0.391, 6.076], [7.081, 10.365, 9.688], [3.168, 0.345, 11.058], [0.166, 2.249, 5.782], [3.303, 5.57, 6.224], [0.474, 6.745, 14.793], [5.41, 5.811, 7.614], [2.508, 6.942, 6.641], [4.599, 0.066, 10.312], [7.695, 2.677, 14.623], [7.68, 8.95, 9.216], [2.224, 7.022, 8.233], [3.272, 8.268, 6.148], [9.987, 6.098, 7.879], [8.67, 9.215, 6.439], [1.891, 0.118, 5.607], [8.493, 8.332, 10.475], [4.352, 3.371, 7.485], [1.988, 2.761, 16.92], [10.084, 5.055, 5.476], [0.534, 0.724, 6.311], [9.842, 4.462, 9.971], [1.067, 7.062, 5.929], [3.014, 1.67, 12.014], [6.176, 2.558, 14.051], [8.748, 9.251, 8.061], [8.274, 3.358, 5.067], [9.363, 3.619, 7.506], [5.638, 2.512, 8.073], [8.07, 1.089, 14.766], [5.999, 0.826, 10.393], [4.702, 7.332, 12.54], [0.377, 5.307, 10.909], [4.597, 10.316, 5.508], [0.81, 0.624, 7.94], [6.348, 6.304, 8.814], [0.665, 2.037, 17.596], [3.319, 8.054, 12.065], [2.168, 0.381, 8.83], [7.698, 5.417, 8.809], [7.248, 6.978, 12.21], [1.96, 5.052, 10.29], [2.695, 2.183, 13.913], [0.292, 5.506, 18.532], [7.416, 3.004, 18.739], [2.136, 0.15, 22.076], [2.142, 9.459, 18.416], [9.821, 5.088, 16.216], [3.885, 6.548, 22.508], [3.885, 9.356, 22.449], [7.384, 9.357, 22.456], [7.387, 1.299, 22.507], [3.886, 4.106, 22.454], [0.907, 2.664, 14.236], [9.06, 0.0, 16.901], [4.013, 5.494, 18.658], [9.126, 4.153, 20.5], [3.605, 1.006, 15.217], [9.135, 6.874, 20.693], [9.135, 0.152, 22.079], [5.634, 9.401, 20.495], [7.448, 0.186, 18.811], [9.17, 7.892, 16.712], [5.614, 9.708, 18.381], [0.335, 8.307, 18.804], [2.136, 5.4, 22.081], [2.175, 5.559, 16.763], [5.404, 8.44, 16.893], [9.125, 9.401, 20.494], [3.428, 3.925, 14.368], [7.384, 4.108, 22.462], [5.635, 4.152, 20.499], [5.637, 0.151, 22.08], [8.654, 3.586, 13.706], [5.743, 4.495, 18.247], [3.833, 8.283, 18.911], [3.886, 1.296, 22.506], [0.386, 2.737, 20.981], [9.342, 5.448, 14.273], [2.306, 4.353, 18.428], [2.133, 4.148, 20.498], [7.543, 5.526, 17.99], [3.888, 7.986, 20.978], [2.136, 1.622, 20.689], [5.636, 6.873, 20.695], [2.133, 9.397, 20.493], [0.488, 6.802, 16.967], [9.144, 4.342, 18.075], [0.384, 9.356, 22.446], [0.387, 6.548, 22.506], [2.013, 8.228, 16.847], [0.508, 9.355, 14.123], [0.386, 7.985, 20.976], [0.954, 0.502, 17.908], [7.386, 2.742, 20.983], [8.97, 9.224, 18.401], [7.387, 6.55, 22.509], [3.886, 2.737, 20.98], [0.584, 2.983, 18.929], [7.739, 1.502, 17.286], [0.388, 1.297, 22.505], [9.134, 5.403, 22.084], [5.638, 1.624, 20.694], [7.289, 8.165, 18.668], [7.08, 7.311, 16.424], [5.637, 5.402, 22.084], [9.136, 1.625, 20.692], [0.385, 4.107, 22.452], [7.635, 6.119, 14.831], [4.03, 1.752, 16.997], [3.82, 2.934, 18.852], [2.136, 6.871, 20.691], [5.049, 3.43, 16.714], [7.385, 7.991, 20.98], [2.795, 3.248, 10.378], [6.131, 3.057, 12.168], [3.768, 0.21, 18.278], [5.389, 4.495, 14.765], [6.333, 1.131, 11.926], [9.096, 9.645, 14.966], [1.754, 4.294, 15.316], [10.272, 3.065, 12.905], [6.332, 0.105, 13.814], [3.816, 7.014, 17.161], [9.684, 2.458, 17.092], [5.87, 0.784, 16.906], [8.012, 9.538, 12.839], [5.51, 5.903, 16.439], [7.546, 3.295, 16.101], [7.118, 8.898, 15.147]]}, "run_times": ["melt and quench of 2 cells with the learned potential PET-MAD, 64 runs (160 atoms): 1,886 to 5,383 s each on 4 vCPUs (AMD EPYC, Intel Xeon).", "r²SCAN relaxation, 128 runs (160 atoms): 102 to 1,441 s each on 16 vCPUs (AMD EPYC, Intel Xeon).", "HSE06 single point, 4 runs (160 atoms): 375 to 519 s each on 16 vCPUs (AMD EPYC)."]}